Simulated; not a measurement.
{"formula": "MnP2S8", "space_group": "P-1", "property": "electric field gradients and quadrupole couplings", "method": {"name": "r²SCAN+rVV10", "program": "dft", "known_error": "In our tests on 74 crystals, none a known magnet or with a U, 83 quadrupole couplings lay typically 10% from the measured ones, but small ones can be far off, and in four salts with nearly degenerate d orbitals Fe's Mössbauer splittings were mostly 1.6 to 3 times too large."}, "notes": ["The gradients are for atoms at rest. Vzz is the tensor's principal value of largest size. A coupling is the size of eQVzz/h, for the isotope's tabulated quadrupole moment Q (Stone, IAEA, INDC(NDS)-0833, 2021). A site's number counts its element's sites in the structure's order.", "The gradients are those of the magnetic state, whose order, uneven filling of the orbitals or slight distortion can give a site a gradient or an asymmetry that the structure's symmetry forbids. Where it makes a site's atoms differ, the largest is given. An NQR line leaves out the hyperfine field of that order, which would split it.", "The remaining notes are on the crystal's structure and ground state.", "Without a U, the gap in r²SCAN+rVV10 of a compound with moments on an open d shell can be several times too narrow.", "r²SCAN+rVV10 can choose the wrong magnetic order, or give one to a crystal that really has none."], "caution": "Some of these results are doubtful; see the notes after them.", "structure": {"cell": {"a": 5.628, "b": 6.019, "c": 7.242, "alpha": 96.81, "beta": 91.58, "gamma": 95.76}, "sites": [["Mn", "1a", 0, 0, 0], ["P", "2i", 0.4368, 0.1882, 0.2319], ["S", "2i", 0.2035, 0.7962, 0.7539], ["S", "2i", 0.2331, 0.8913, 0.2405], ["S", "2i", 0.2807, 0.3138, 0.0144], ["S", "2i", 0.3652, 0.3627, 0.4913]], "relaxed_in": "r²SCAN+rVV10", "starting_structure": "a calculated one from the Alexandria database"}, "values": {"sites": {"Mn": {"Vzz_1e21_V_per_m2": 2.81, "asymmetry": 0.39, "Vzz_axis": "towards a neighbouring S", "isotope": "55Mn", "quadrupole_coupling_size_MHz": 22.4, "highest_NQR_line_MHz": 6.53}, "P": {"Vzz_1e21_V_per_m2": 2.49, "asymmetry": 0.49}, "S1": {"Vzz_1e21_V_per_m2": 17.1, "asymmetry": 0.79, "isotope": "33S", "quadrupole_coupling_size_MHz": 28.7, "highest_NQR_line_MHz": 15.7}, "S2": {"Vzz_1e21_V_per_m2": 15.4, "asymmetry": 0.86, "isotope": "33S", "quadrupole_coupling_size_MHz": 25.8, "highest_NQR_line_MHz": 14.4}, "S3": {"Vzz_1e21_V_per_m2": 15.3, "asymmetry": 0.97, "isotope": "33S", "quadrupole_coupling_size_MHz": 25.7, "highest_NQR_line_MHz": 14.7}, "S4": {"Vzz_1e21_V_per_m2": -26.8, "asymmetry": 0.68, "isotope": "33S", "quadrupole_coupling_size_MHz": 45.0, "highest_NQR_line_MHz": 24.2}}}, "ground_state": {"method": "r²SCAN+rVV10", "program": "dft", "energy_above_hull_meV_per_atom": 61, "magnetic_order": "antiferromagnetic"}, "notes_on_the_results": {"notes": ["By Löwdin's projections, Mn's d orbitals hold 5.39 electrons, and dxy + dx²−y² − (dxz + dyz)/2 − dz² is −0.02, with z along the axis of Vzz. These counts move charge from anions to cations, so they compare only between sites with like neighbours, and to about 0.03 electron. A positive imbalance makes Vzz more positive, but uneven p orbitals, which aren't counted, often outweigh it.", "Where the asymmetry is near 1, Vzz's sign and axis say little.", "The remaining notes are on the crystal's structure and ground state.", "The crystal's relaxation began in space group C2/m with 11 atoms in the primitive cell, and didn't keep that symmetry."]}, "run_times": {"this_property": ["r²SCAN+rVV10 single point with electric field gradients (22 atoms, 96 k-points, spin-polarised): 3.0 min on 4 vCPUs (Intel Xeon).", "r²SCAN+rVV10 single point (22 atoms, 96 k-points, spin-polarised): 3.1 min on 4 vCPUs (Intel Xeon).", "Together these used 25 vCPU-minutes."]}}